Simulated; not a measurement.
{"formula": "Hf4AlN2", "space_group": "Cmcm", "property": "optical response and colour of a metal", "method": {"name": "r²SCAN", "program": "dft", "known_error": "In our tests on 21 metals, its reflectance near 633 nm missed the measured one by 4 percentage points in the median, but by 19 to 28 in copper, TiN and AuAl₂, and in an earlier test by 38 in VN."}, "notes": ["The spectrum is that of independent particles, without local fields or spin–orbit coupling. The free electrons' damping isn't calculated, but taken as 0.1 eV. The transitions between bands are smeared by 0.1 eV, and their lifetimes, which would smooth peaks and dips, are left out.", "A reflectance is a flat surface's at normal incidence, and the colour is that of its mirror reflection in daylight. They and ε are means over polarisations. The film is free-standing and has that mean ε, and the sunlight is AM1.5G. The sphere is far smaller than the wavelength, and a value for a range is a mean over photon energy.", "The lowest plasmon is taken as the first energy at which ε₁ rises through zero with an ε₂ under 2, or under 5 if that zero is sharp. The strongest peak of energy loss can lie far higher. Over 8 eV ε₁ often grazes zero, so the plasmon can be many eV wide, and another zero could have counted. Its energy hasn't been tested against measurement."], "structure": {"cell": {"a": 3.31, "b": 11.13, "c": 11.482}, "sites": [["Hf", "4a", 0, 0, 0], ["Hf", "4c", 0, 0.4163, 0.25], ["Hf", "8f", 0, 0.2633, 0.6057], ["Al", "4c", 0, 0.1072, 0.25], ["N", "8f", 0, 0.3667, 0.0607]], "relaxed_in": "r²SCAN", "starting_structure": "a calculated one from the Alexandria database"}, "values": {"unscreened_plasma_energy_of_free_electrons_eV": 3.41, "least_unscreened_plasma_energy_over_polarisations_eV": 2.37, "polarisation_of_plasmon_and_onset": "along a", "lowest_plasmon_eV": 16.77, "interband_onset_eV": null, "reflectance_percent": {"450 nm": 46, "550 nm": 47, "633 nm": 52, "650 nm": 52}, "permittivity_at_633_nm": {"ε1": 0.5, "ε2": 18}, "interband_ε2": {"0.5 eV": 41, "0.75 eV": 33, "1 eV": 29, "1.25 eV": 22, "1.5 eV": 23, "2 eV": 17, "3 eV": 14, "5 eV": 7.7}, "colour_CIELAB": {"L*": 74, "a*": 3, "b*": 1, "C*": 4}, "sunlight_absorbed_by_an_opaque_piece_percent": 47, "daylight_through_a_10_nm_film_percent": 29, "width_of_hyperbolic_range_eV": 0.0, "absorption_of_a_small_sphere_in_water_um2_per_um3": {"400 to 700 nm": 15, "700 to 1350 nm": 5.7}, "mean_interband_ε2_from_800_to_2500_nm": 28}, "ground_state": {"method": "r²SCAN", "program": "dft", "energy_above_hull_meV_per_atom": 71, "magnetic_order": "none"}, "notes_on_the_results": {"notes": ["The free electrons' plasma energy is 3.41 eV (4.7 along a, 2.4 along b and 2.7 along c). The plasmon is given for light polarised along a, where the crystal conducts best. That polarisation's ε₁ first rises through zero at 1.34 eV, but with an ε₂ of 18 that is too damped to count as a plasmon. The lowest zero that is sharp, or has little loss, is the plasmon at 16.77 eV.", "For light polarised along a, the ε₂ of the transitions between bands is already over 1 at 0.3 eV, the lowest energy that is looked at, so no onset is given. A clear window, in which it stays under 1 just above the plasmon, is looked for only where the plasmon lies under 5 eV.", "At 633 nm, by axis, ε is −1.2 + 17i along a, 1.9 + 19i along b and 0.86 + 18i along c.", "The absorption of a small sphere of it in water has no strong, clear peak between 0.5 and 5 eV, but rises to 50 μm² per μm³ by 5 eV. The sphere's plasmon needs ε₁ near −3.5 and a small ε₂.", "From 6.89 eV to 7.96 eV, ε₁ is negative for one polarisation and positive for another, and that is the widest of several such stretches. But to count as hyperbolic it has to be larger in size than ε₂ in both, and no such range is 0.05 eV wide. Within that stretch it comes nearest at 7.32 eV, where ε is 1.0 + 6.0i along a, −1.1 + 5.8i along b and −0.52 + 6.3i along c."]}, "run_times": {"this_property": ["r²SCAN single point with independent-particle optics (14 atoms, 324 k-points, 224 bands, k·p interpolation between the k-points): 4.5 min on 4 vCPUs (AMD EPYC)."]}}